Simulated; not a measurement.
{"series": "Capture at the levels of Hf_Al–v_Al in wurtzite AlN", "what_changes": "the charge", "about": "These values are gathered from the members' own records, and the series may have further members that aren't given here. A pair of members is compared in the methods that have both. The methods disagree on it if two put it in opposite orders, each by more than any stated margin, and it's otherwise too close to tell if one is within that margin. Signs are counted likewise. A percentage is null where the mean size is within the margin. Agreement between methods doesn't show that they're right.", "quantities": [{"quantity": "the level above the valence band, in eV", "methods_and_checks": ["DFT, in supercells of 120 to 224 sites, with the screened hybrid HSE06, r²SCAN with 1/ε∞ of exact exchange (DD-r²SCAN), the middle-range hybrid HISS and plain r²SCAN. Each has its own band edges and its own curves, along the line between the two charges' minima. A small v is a vacancy. HSE06's levels passed their lab check, missing 55 measured ones, mostly in Si, Ge and GaN, by 0.13 eV on average (10% of the gap), while HISS's and r²SCAN's failed it. HSE06's differences within a host missed by 0.14 eV, nearly their own mean size, its only three in oxides were about 0.4 eV too shallow, and no gate oxide or silicon nitride was checked."], "members": [{"member": "(+2/+1)", "note": "Its own record has further notes. It's outside the gap in r²SCAN.", "HSE06": 0.1, "DD-r²SCAN": 0.64, "HISS": 0.6, "r²SCAN": -0.43}, {"member": "(+1/0)", "note": "Its own record has further notes.", "HSE06": 1.06, "DD-r²SCAN": 1.62, "HISS": 1.56, "r²SCAN": 0.59}, {"member": "(0/-1)", "HSE06": 1.97, "DD-r²SCAN": 2.55, "HISS": 2.5, "r²SCAN": 1.43}, {"member": "(-1/-2)", "HSE06": 2.45, "DD-r²SCAN": 3.04, "HISS": 2.98, "r²SCAN": 1.96}], "agreement": {"margin": 0.03, "all methods": {"on_each_member's_sign": {"agree": 3}, "on_each_pair's_order": {"agree": 6, "disagree": 0}}, "DD-r²SCAN against HSE06": {"on_each_member's_sign": {"agree": 4, "disagree": 0}, "on_each_pair's_order": {"agree": 6, "disagree": 0}, "mean_difference": 0.567, "mean_absolute_difference_as_percent_of_the_mean_size": 40.7, "mean_absolute_difference_in_changes_between_members_as_percent_of_their_mean_size": 2.1}, "HISS against HSE06": {"on_each_member's_sign": {"agree": 4, "disagree": 0}, "on_each_pair's_order": {"agree": 6, "disagree": 0}, "mean_difference": 0.515, "mean_absolute_difference_as_percent_of_the_mean_size": 36.9, "mean_absolute_difference_in_changes_between_members_as_percent_of_their_mean_size": 1.5}, "r²SCAN against HSE06": {"on_each_member's_sign": {"agree": 3}, "on_each_pair's_order": {"agree": 6, "disagree": 0}, "mean_difference": -0.508, "mean_absolute_difference_as_percent_of_the_mean_size": 36.4, "mean_absolute_difference_in_changes_between_members_as_percent_of_their_mean_size": 3.1}}}, {"quantity": "the mean of the two charges' relaxation energies, in eV", "methods_and_checks": ["DFT, in supercells of 120 to 224 sites, with the screened hybrid HSE06, r²SCAN with 1/ε∞ of exact exchange (DD-r²SCAN), the middle-range hybrid HISS and plain r²SCAN. Each has its own band edges and its own curves, along the line between the two charges' minima. A small v is a vacancy. These missed their lab check: 20 in HSE06, mostly in GaN, were too large by 0.17 eV on average (53% of their mean), as an offset and not a factor, though changes within a host were good to 28%."], "members": [{"member": "(+2/+1)", "note": "Its own record has further notes."}, {"member": "(+1/0)", "note": "Its own record has further notes.", "HSE06": 0.78, "DD-r²SCAN": 0.91, "r²SCAN": 0.61}, {"member": "(0/-1)", "HSE06": 0.75, "DD-r²SCAN": 0.85, "HISS": 0.91, "r²SCAN": 0.58}, {"member": "(-1/-2)", "HSE06": 0.77, "DD-r²SCAN": 0.87, "HISS": 0.92, "r²SCAN": 0.63}]}, {"quantity": "the classical barrier to capturing a hole, in eV, where the level is in the gap and the curves give one under 2.5", "methods_and_checks": ["DFT, in supercells of 120 to 224 sites, with the screened hybrid HSE06, r²SCAN with 1/ε∞ of exact exchange (DD-r²SCAN), the middle-range hybrid HISS and plain r²SCAN. Each has its own band edges and its own curves, along the line between the two charges' minima. A small v is a vacancy. These missed their lab check: half of 16 in HSE06 were 0.12 to 2.3 eV where the measured activation energy is under 0.09, so a high one doesn't show that the real capture is slow."], "members": [{"member": "(+2/+1)", "note": "Its own record has further notes."}, {"member": "(+1/0)", "note": "Its own record has further notes. HISS's rests on an extended curve.", "HSE06": 0.06, "HISS": 0.07, "r²SCAN": 0.0}, {"member": "(0/-1)", "note": "HSE06's, DD-r²SCAN's, HISS's and r²SCAN's rest on an extended curve."}, {"member": "(-1/-2)", "note": "HSE06's is 1.2 to 1.9, by where the extension begins. DD-r²SCAN's, HISS's and r²SCAN's rest on an extended curve."}]}]}